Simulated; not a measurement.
{"formula": "CuGaOS", "space_group": "P2_1/c", "property": "electronic permittivity and Born charges", "method": {"name": "HSE06 perturbation theory, with the ions held, on the structure from r²SCAN", "program": "dft", "known_error": "In our tests of HSE06 on 19 crystals without moments, the electronic permittivity was typically 2% from the measured one, and at worst 35% too low."}, "notes": ["The indices and the reflectance, at normal incidence, hold well below the gap and above the vibrations, and the polarisability is by Clausius and Mossotti's relation. A single permittivity is a mean over directions, and the single index and the reflectance follow from the mean electronic permittivity. The principal indices are listed lowest first, and the birefringence is their spread.", "Tensors have x along a and y in the plane of a and b, and a Born tensor is that of the atom at its site's listed position, with a row for each direction of the field.", "The remaining notes are on the crystal's structure and ground state.", "r²SCAN puts Cu's and Ag's filled d levels too high, so such a compound's gap is typically 0.6 to 1.1 eV too narrow, and can close."], "caution": "Some of these results are doubtful; see the notes after them.", "structure": {"cell": {"a": 8.685, "b": 5.255, "c": 5.884, "beta": 86.36}, "sites": [["Cu", "4e", 0.0231, 0.2452, 0.4938], ["Ga", "4e", 0.3911, 0.0846, 0.6725], ["O", "4e", 0.468, 0.1907, 0.3785], ["S", "4e", 0.1461, 0.5139, 0.2384]], "relaxed_in": "r²SCAN", "starting_structure": "a calculated one from the Open Quantum Materials Database"}, "values": {"electronic_permittivity": 4.9, "refractive_index": 2.21, "principal_refractive_indices": [2.149, 2.177, 2.312], "birefringence": 0.164, "reflectance_below_the_gap": 0.143, "electronic_polarisability_Å3_per_formula_unit": 9.04, "electronic_permittivity_tensor": [[5.28, 0, -0.19], [0, 4.62, 0], [-0.19, 0, 4.81]], "born_charges_e": [{"site": "Cu", "mean": 0.82, "tensor": [[0.66, -0.02, 0.02], [0, 0.84, 0.03], [0, 0.09, 0.95]]}, {"site": "Ga", "mean": 2.92, "tensor": [[3.97, -0.09, -0.35], [0.18, 2.32, 0.38], [-0.3, 0.34, 2.46]]}, {"site": "O", "mean": -2.42, "tensor": [[-2.85, 1.06, 0.24], [0.69, -2.12, 0.65], [0.2, 0.6, -2.29]]}, {"site": "S", "mean": -1.32, "tensor": [[-1.78, 0.05, 0.09], [0.19, -1.05, 0.01], [0.1, -0.02, -1.12]]}]}, "ground_state": {"method": "r²SCAN", "program": "dft", "energy_above_hull_meV_per_atom": 90, "magnetic_order": "none"}, "notes_on_the_results": {"notes": ["Those differ slightly, which adds to the error of any difference between the runs, and can by itself fail a check.", "The field's first k-mesh was too coarse, so HSE06's response is from a finer one.", "Where the gap without exact exchange is narrow or closed, as it is here, HSE06's electronic permittivity can be far off.", "The structure's stability wasn't tested in HSE06. In r²SCAN a vibration at Γ is imaginary, at 25i cm⁻¹."]}, "run_times": {"this_property": ["HSE06 single point (16 atoms, 36 k-points): 23 s on 16 vCPUs (AMD EPYC).", "HSE06 DFPT permittivity and Born charges with their ground state (16 atoms, 36 k-points): 28 min on 32 vCPUs (AMD EPYC).", "HSE06 DFPT permittivity and Born charges with their ground state (16 atoms, 128 k-points, further k-points of its own for the field's response): 15 min on 32 vCPUs (AMD EPYC).", "Together these used 23 vCPU-hours."]}}